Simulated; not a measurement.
{"formula": "NaNpBr4", "space_group": "Imma", "property": "altermagnetism and spin splitting", "method": {"name": "r²SCAN+U (U = 1 eV on Np)", "program": "dft", "known_error": "Its classing of a given order agreed with a second analysis for all 137 antiferromagnets in our tests, and r²SCAN overstated the largest splitting by 40% in the one metal that we set against photoemission (Yang et al., arXiv:2405.12575)."}, "notes": ["These values belong to the calculated collinear order, which may well not be the real one, and another order would have others.", "The remaining notes are on the crystal's structure and ground state.", "The moments on neptunium are the spins alone, without the orbital moment, which opposes the spin and is usually as large or larger. The real moments on neptunium, and their order, may be quite different, or they may vanish.", "With spin–orbit coupling a gap in r²SCAN+U is usually too narrow, so it needn't be nearer the real one than the gap without.", "r²SCAN+U can choose the wrong magnetic order, or give one to a crystal that really has none."], "caution": "Some of these results are doubtful; see the notes after them.", "structure": {"cell": {"a": 8.379, "b": 8.805, "c": 12.074}, "sites": [["Na", "4c", 0.25, 0.25, 0.25], ["Np", "4a", 0, 0, 0], ["Br", "8h", 0, 0.0179, 0.2367], ["Br", "8i", 0.2352, 0.25, 0.9991]], "relaxed_in": "r²SCAN+U (U = 1 eV on Np)", "starting_structure": "a calculated one from the Alexandria database"}, "values": {"is_altermagnet": true, "largest_spin_moment_within_a_sphere_μB": 3.76, "wave_type": "d", "mean_splitting_in_the_top_1_eV_of_filled_states_eV": 0.011, "mean_splitting_in_the_bottom_1_eV_of_empty_states_eV": 0.008, "largest_splitting_in_those_filled_states_eV": 0.108, "is_clearly_below_other_sorts_of_order": false, "best_other_order_less_best_altermagnet_meV_per_magnetic_atom": 0.0}, "ground_state": {"method": "r²SCAN+U", "program": "dft", "energy_above_hull_meV_per_atom": 46, "magnetic_order": "antiferromagnetic", "kind_of_order_is_decided_in_this_method": false}, "notes_on_the_results": {"notes": ["In the calculated order, spins are opposed in all of the Np–Np pairs at 4.40 Å. The real crystal's pattern can be another.", "It is an altermagnet, of d-wave type. No translation or inversion takes one spin's atoms to the other's, but a twofold rotation does. So the two spins' bands are split, with a sign that changes across two surfaces through Γ. Of the orders that were searched, the best that isn't an altermagnet lies within 0.5 meV per Np of it, which is too close to rank. That compares the best order of each sort on the structure and k-points of the search's rougher runs, and so leaves out what each gains by relaxing. An order that alternates from cell to cell is no altermagnet. For each of the 4 distinct ways to double the cell, the one that is most like this order was also run, with no atom moved from this order's own relaxed structure. The lowest of those, which alternates across the (101) planes, lies within 0.5 meV per Np of it, which is too close to rank. The energy that is given for the best other order counts the lowest of the doubled cells too.", "The splittings leave out spin–orbit coupling, and are between each band and the same band of the other spin at its k-point. A mean splitting is over a mesh of 251 k-points that is skewed to keep off the planes where symmetry allows no splitting. The largest splitting found in the top 1 eV of the filled states is 0.11 eV, between −0.12 and −0.01 eV from the valence top, at the zone-boundary point k = (0, 0.5, 0.5). Bands are paired in order of energy, which understates a splitting where they cross. Here k is in the reciprocal axes of the conventional cell.", "The remaining notes are on the crystal's structure and ground state.", "The magnetic order is undecided, since the lowest states are too close to rank with confidence.", "The gap depends on the order: in r²SCAN+U and on the same k-points, another state, with a net moment of 4.0 μB per formula unit, has a gap that is 0.21 eV narrower."]}, "run_times": {"this_property": ["r²SCAN+U single point with band energies (12 atoms, 108 k-points, bands at 125 k-points, spin-polarised): 78 s on 16 vCPUs (Intel Xeon).", "r²SCAN+U single point, 5 runs (spin-polarised): from 33 s (12 atoms, 4×4×4 k-mesh) to 71 s (24 atoms, 32 k-points) on 16 vCPUs, summing to 4.5 min.", "Together these used 93 vCPU-minutes."]}}